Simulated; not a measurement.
{"reaction": "Sc(OMe)3 → Sc(OMe)2 + OMe", "what": "Loss of OMe from trimethoxoscandium as a radical, in the gas", "ligands": {"OMe": "methoxo"}, "about": "Each species is calculated as one uncharged molecule in vacuum, in its lowest form found, whatever its form in a real solid, liquid or vapour. Molecules are chosen to fill series, and some have never been made.", "series": ["Loss of OMe from M(OMe)3 as a radical, in the gas", "Loss of X from ScX3 as a radical, in the gas", "Loss of OMe from Sc(OMe)Z2 as a radical, in the gas"], "method": {"program": "The DFT code, in Gaussian basis sets, with all electrons and scalar relativity (X2C).", "structures": "Shapes, conformers and spins were searched with the learned potential OrbMol-v2. The lowest few of each spin were then relaxed in PBE0-D3(BJ), which also gave the harmonic vibrations. That used x2c-TZVPPall on C and H, and the energies' basis on other atoms.", "energies": "Single points on those structures, each with a search for lower electronic states, in x2c-TZVPPall (quadruple zeta from K on) with added diffuse functions, and with no counterpoise correction. Open shells are unrestricted, and so is a singlet where that lowers it. Each species has the spin that is lowest in ωB97M-V, which is the main method. ωB97M(2) is a double hybrid. Its second-order term can fail badly for a partly filled d shell, above all in the first row.", "CCSD(T)": "On restricted Hartree–Fock orbitals, in x2c-TZVPPall, plus MP2's change on going to x2c-QZVPPall with added diffuse functions. Hf to Hg instead have cc-pwCVTZ-PP and cc-pwCVQZ-PP, with core potentials. The valence is correlated, with any shells just under it, and the rest is frozen. It isn't extrapolated to a complete basis.", "thermal_terms": "An ideal gas at 1 bar, of rigid rotors with PBE0-D3(BJ)'s unscaled harmonic vibrations. The entropy of modes under about 100 cm⁻¹ is damped by Grimme's formula. Only one conformer counts, so entropies and free energies of floppy molecules are rough. All the methods share these terms, and the spin–orbit shift.", "charges_and_bond_orders": "Intrinsic charges and spin populations come from the DFT code's own form of intrinsic atomic orbitals, and bond orders are Wiberg–Mayer indices in similar orbitals.", "spin_orbit_coupling": "Only degenerate radicals' first-order lowering is counted, from their PBE0 orbitals, or for a free atom from the DFT code's built-in PBE atom."}, "check_against_measurements": "This reaction counts as unchecked, as the check had too few cases like it. On 30 measured transition metals' bond enthalpies (nearly all to F, Cl or methyl, and none of them to Zr or Hf), ωB97M-V is off by a mean of 18 kJ/mol (4.8%), and passes the marks that were set beforehand.", "check_of_the_search": "Of 139 random reactions that were searched again, with 2.5 times the effort and other random starts, 0 of 263 species and 2 of 32 saddles came out over 4 kJ/mol lower. The largest fall in a barrier was 41 kJ/mol (13%). The reaction enthalpies moved by a mean of 0.1 kJ/mol (0.04%). That leaves out 1 whose repeat hadn't ended.", "products_less_reactants": {"enthalpy_at_298_K_kJ_per_mol": {"ωB97M-V": 468.3, "PBE0-D3(BJ)": 449.2, "r²SCAN-D4": 450.5, "ωB97M(2)": 466.9, "CCSD(T)": 486.2}, "agreement": "The 5 values agree on its sign. They span 37 kJ/mol, or 8% of ωB97M-V's.", "its_parts_kJ_per_mol": {"ωB97M-V electronic energy": 481.3, "spin–orbit shift": -0.8, "PBE0-D3(BJ) zero-point energy": -12.4, "heating to 298 K": 0.1}, "PBE0-D3(BJ)_entropy_at_298_K_J_per_mol_K": 160, "ωB97M-V_Gibbs_energy_at_1_bar_kJ_per_mol": {"298 K": 421, "500 K": 385, "700 K": 349}, "D3(BJ)_dispersion's_part_of_PBE0's_value_kJ_per_mol": 5.0}, "the_broken_bond_in_PBE0-D3(BJ)": {"ligand": "OMe", "distances_Å": {"Sc–O": 1.87}, "bond_order": 0.89, "relaxed_force_constant_N_per_m": 346, "ligand's_intrinsic_charge_e": -0.48, "ligand's_Bader_charge_e": -0.7, "electronic_energy_to_part_the_unrelaxed_fragments_kJ_per_mol": 473, "their_relaxation_afterwards_kJ_per_mol": {"the rest": -7, "the ligand": -4}}, "ceilings_on_the_rate": {"method": "A rough ceiling, as no path was searched: the equilibrium constant, times the rate at which the two products would rejoin if every collision of hard spheres 5 Å across did so, and at most kT/h. A barrier to rejoining, a change of spin or the need to line up makes the real rate lower, perhaps by powers of ten. It's the forward rate alone, in the high-pressure limit, so a small molecule at a reactor's pressure can be far slower, and a surface far faster. The rates aren't checked against measurements, and an error of 10 kJ/mol changes one 8-fold at 300 °C. The methods share their entropies, whose error can be tenfold too, and isn't in the spread.", "200 °C": {"log10_of_the_rate_per_s": {"ωB97M-V": -33.1, "PBE0-D3(BJ)": -31.0, "r²SCAN-D4": -31.2, "ωB97M(2)": -33.0, "CCSD(T)": -35.1}, "spread_across_methods_in_powers_of_ten": 4.1, "in_ωB97M-V": {"set_by": "the products' parting", "ΔH_kJ_per_mol": 467, "log10_of_the_prefactor_of_exp(−ΔH/RT)_per_s": 18.4}}, "300 °C": {"log10_of_the_rate_per_s": {"ωB97M-V": -24.0, "PBE0-D3(BJ)": -22.3, "r²SCAN-D4": -22.4, "ωB97M(2)": -23.9, "CCSD(T)": -25.7}, "spread_across_methods_in_powers_of_ten": 3.4, "in_ωB97M-V": {"set_by": "the products' parting", "ΔH_kJ_per_mol": 466, "log10_of_the_prefactor_of_exp(−ΔH/RT)_per_s": 18.4}}, "400 °C": {"log10_of_the_rate_per_s": {"ωB97M-V": -17.7, "PBE0-D3(BJ)": -16.2, "r²SCAN-D4": -16.3, "ωB97M(2)": -17.6, "CCSD(T)": -19.0}, "spread_across_methods_in_powers_of_ten": 2.9, "in_ωB97M-V": {"set_by": "the products' parting", "ΔH_kJ_per_mol": 465, "log10_of_the_prefactor_of_exp(−ΔH/RT)_per_s": 18.4}}}, "species": [{"species": "Sc(OMe)3", "name": "trimethoxoscandium", "formula": "C3H9O3Sc", "spin": "singlet", "starts_relaxed": {"by the learned potential": 32, "by DFT, until clearly higher": 1}, "in_PBE0-D3(BJ)": {"bonds_to_the_centre": [{"ligand": "OMe", "count": 3, "distances_Å": {"Sc–O": 1.87}, "bond_order": 0.89, "relaxed_force_constant_N_per_m": 346, "ligand's_intrinsic_charge_e": -0.48}], "angles_degrees": {"O–Sc–O": [120]}, "centre's_charge_e": {"intrinsic": 1.43, "Bader": 2.1}, "dipole_moment_D": 0.01, "highest_filled_level_eV": -7.2, "orbital_gap_eV": 5.87, "zero_point_energy_kJ_per_mol": 324.3, "entropy_at_298_K_J_per_mol_K": 458, "strongest_harmonic_infrared_bands_[cm⁻¹,km/mol]": [[231, 119], [586, 417], [1214, 1535], [2988, 412], [3049, 298]], "atoms_Å": "Sc 0.000 0.000 0.000; C -1.943 -1.863 -1.827; O -1.117 -1.078 -1.043; H -2.452 -1.264 -2.592; H -1.371 -2.644 -2.343; H -2.711 -2.360 -1.222; C 1.357 2.666 -1.278; O 0.778 1.531 -0.741; H 0.647 3.214 -1.909; H 2.223 2.410 -1.901; H 1.703 3.348 -0.492; C 0.608 -0.818 3.090; O 0.346 -0.459 1.780; H 0.444 -1.891 3.250; H -0.044 -0.275 3.785; H 1.645 -0.591 3.364"}}, {"species": "Sc(OMe)2", "name": "dimethoxoscandium", "formula": "C2H6O2Sc", "spin": "doublet", "⟨S²⟩_in_ωB97M-V": 0.75, "starts_relaxed": {"by the learned potential": 32, "by DFT, until clearly higher": 1}, "in_PBE0-D3(BJ)": {"bonds_to_the_centre": [{"ligand": "OMe", "count": 2, "distances_Å": {"Sc–O": 1.842}, "bond_order": 0.99, "relaxed_force_constant_N_per_m": 363, "ligand's_intrinsic_charge_e": -0.42}], "angles_degrees": {"O–Sc–O": [126]}, "centre's_charge_e": {"intrinsic": 0.85, "Bader": 1.4}, "centre's_intrinsic_spin_population": 1.01, "dipole_moment_D": 0.44, "highest_filled_level_eV": -4.19, "orbital_gap_eV": 2.66, "zero_point_energy_kJ_per_mol": 216.5, "entropy_at_298_K_J_per_mol_K": 385, "strongest_harmonic_infrared_bands_[cm⁻¹,km/mol]": [[589, 118], [1206, 599], [1234, 308], [3001, 259], [3067, 132]], "atoms_Å": "Sc 0.000 0.000 0.000; C 1.724 2.408 -1.242; O 0.904 1.359 -0.853; H 1.128 3.239 -1.633; H 2.416 2.088 -2.029; H 2.317 2.781 -0.400; C 0.683 -0.749 3.046; O 0.274 -0.550 1.736; H -0.179 -0.932 3.696; H 1.351 -1.614 3.119; H 1.218 0.126 3.432"}}, {"species": "OMe", "name": "methoxyl radical", "formula": "CH3O", "smiles": "C[O]", "spin": "doublet", "⟨S²⟩_in_ωB97M-V": 0.754}], "run_times": ["search over shapes, conformers and spins, with the learned potential OrbMol-v2, 3 runs (5 to 16 atoms): 16 to 55 s each on 4 vCPUs (AMD EPYC).", "PBE0-D3(BJ) relaxations and vibrations, in the DFT code (16 atoms): 193 s on 8 vCPUs (AMD EPYC).", "single points in four functionals, with PBE0's charges and bond orders, in the DFT code (16 atoms): 103 s on 8 vCPUs (AMD EPYC).", "PBE0-D3(BJ) relaxations and vibrations, in the DFT code, 2 runs (5 to 11 atoms): 26 to 261 s each on 4 vCPUs (AMD EPYC).", "single points in four functionals, with PBE0's charges and bond orders, in the DFT code, 2 runs (5 to 11 atoms): 17 to 225 s each on 4 vCPUs (AMD EPYC).", "CCSD(T) in a triple-zeta basis, and MP2 in a quadruple-zeta one, in the DFT code, 2 runs (11 to 16 atoms): 211 to 297 s each on 16 vCPUs (AMD EPYC).", "CCSD(T) in a triple-zeta basis, and MP2 in a quadruple-zeta one, in the DFT code (5 atoms): 16 s on 4 vCPUs (AMD EPYC).", "PBE0-D3(BJ) single points of the two unrelaxed fragments, in the DFT code (11 atoms): 18 s on 4 vCPUs (AMD EPYC)."]}